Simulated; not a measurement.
{"formula": "AgBi2InSe5", "space_group": "Cmc2_1", "property": "refractive index and optical absorption", "method": {"name": "r²SCAN with spin–orbit coupling, by independent particles, with the shift that would give HSE06's gap without the coupling, and without excitons, local fields or phonons", "program": "dft", "known_error": "In our tests it missed 15 measured gaps of compounds of Tl, Pb or Bi by 0.4 eV on average, mostly too low, and eight refractive indices were 4% too high."}, "notes": ["Each transition is smeared by 0.1 eV, which limits how well an onset is placed.", "The remaining notes are on the crystal's structure and ground state.", "The ground state's band edges weren't searched for again with spin–orbit coupling, so its gap with that may be too wide. The ground state's two gaps alone don't show whether spin–orbit coupling has inverted the bands.", "r²SCAN+rVV10 puts Cu's and Ag's filled d levels too high, so such a compound's gap is typically 0.6 to 1.1 eV too narrow, and can close.", "With spin–orbit coupling a gap in r²SCAN+rVV10 is usually too narrow, unless the bands are inverted, so it needn't be nearer the real one than the gap without."], "caution": "Some of these results are doubtful; see the notes after them.", "values": {"refractive_index_at_long_wavelengths": 3.48, "electronic_permittivity": 12.1, "refractive_index_at_589_nm": 4.63, "refractive_index_at_589_nm_by_polarisation": {"along a": 4.82, "along b": 4.66, "along c": 4.4}, "birefringence_at_long_wavelengths": 0.287, "birefringence_at_589_nm": 0.425, "abbe_number": null, "onset_of_direct_absorption_at_1_per_μm_eV": 1.32, "onset_above_band_gap_eV": 0.22, "onset_of_direct_absorption_at_10_per_μm_eV": 1.94, "direct_absorption_at_589_nm_per_μm": 17, "efficiency_of_an_ideal_solar_cell_0.5_μm_thick_by_direct_absorption_percent": 27.3}, "structure": {"cell": {"a": 4.071, "b": 18.286, "c": 13.137}, "sites": [["Ag", "4a", 0, 0.015, 0], ["Bi", "4a", 0, 0.3462, 0.2749], ["Bi", "4a", 0, 0.4066, 0.7305], ["In", "4a", 0, 0.2965, 0.9818], ["Se", "4a", 0, 0.0082, 0.6953], ["Se", "4a", 0, 0.1469, 0.9242], ["Se", "4a", 0, 0.2026, 0.3248], ["Se", "4a", 0, 0.2227, 0.6145], ["Se", "4a", 0, 0.4387, 0.9327]], "relaxed_in": "r²SCAN+rVV10", "starting_structure": "a calculated one from the Alexandria database"}, "ground_state": {"method": "r²SCAN+rVV10", "program": "dft", "energy_above_hull_meV_per_atom": 56, "magnetic_order": "none"}, "notes_on_the_results": {"notes": ["Every transition is moved up by 0.45 eV, which without the coupling would make the least direct gap 1.39 eV, as in HSE06. The coupling narrows r²SCAN's least direct gap by 0.29 eV, to 0.66 eV, which the shift makes 1.11 eV. It narrows r²SCAN's band gap by 0.30 eV, and the same change turns the 1.39 eV in HSE06 into 1.10 eV.", "Some polarisation reaches 1 per μm at 1.22 eV, and at 1.51 eV all of them do, a spread of 0.29 eV. By axis, it is first reached at 1.22 eV along a, 1.39 eV along b and 1.51 eV along c.", "Up to 8 eV, the mean ε₂, smoothed by 0.1 eV, has a peak of 16 at 2.6 eV.", "Light of 589 nm lies above the direct gap, so the index there is the real part of a complex one, which we haven't tested and which can change fast with the wavelength. The mean index doesn't rise from 656 nm to 486, where it is 4.44 and 4.18, so it has no Abbe number.", "Sunlight (AM1.5G) offers 44.3 mA/cm² above the band gap of 1.10 eV, of which a film 500 nm thick on a mirror, with no reflection at its front, absorbs 37.0. With only the radiative loss of a perfect absorber with that gap, a film's efficiency would be 27.3%.", "Without the coupling, by the same functional and shift, absorption would reach 1 per μm at 1.88 eV, which is 0.49 eV above its band gap of 1.39 eV; the spread between polarisations would be 0.27 eV; at 589 nm the absorption would be 3.4 per μm and the index 4.24; a film's efficiency would be 21.3%.", "The coupling could be strong enough here to have inverted the bands, which this crystal's symmetry wouldn't show. If it has, this isn't an ordinary insulator's spectrum."]}, "run_times": {"this_property": ["r²SCAN single point, 2 runs (18 atoms): 30 s (20 k-points) and 96 s (80 k-points) on 4 vCPUs (Intel Xeon).", "r²SCAN single point with band energies (18 atoms, 80 k-points, bands at 69 k-points): 64 s on 16 vCPUs (Intel Xeon).", "r²SCAN single point with band energies (18 atoms, 80 k-points, bands at 4 k-points): 89 s on 4 vCPUs (Intel Xeon).", "HSE06 single point with band energies (18 atoms, 40 k-points, bands at 4 k-points): 1.9 min on 32 vCPUs (Intel Xeon).", "HSE06 single point (18 atoms, 40 k-points): 1.7 min on 32 vCPUs (Intel Xeon).", "r²SCAN+SOC single point with band energies (18 atoms, 40 k-points, with a search for the band edges over many further k-points): 28 s on 16 vCPUs (AMD EPYC).", "r²SCAN+SOC ground state and band symmetries (18 atoms, 72 k-points): 4.2 min on 16 vCPUs (AMD EPYC).", "r²SCAN+SOC single point with independent-particle optics (18 atoms, 80 k-points, 640-point k-mesh for the optics, 460 bands): 21 min on 16 vCPUs (Intel Xeon).", "r²SCAN single point with independent-particle optics (18 atoms, 80 k-points, 640-point k-mesh for the optics, 230 bands): 3.5 min on 16 vCPUs (Intel Xeon).", "r²SCAN single point with independent-particle optics (18 atoms, 80 k-points, 230 bands, k·p interpolation between the k-points): 4.5 min on 4 vCPUs (Intel Xeon).", "Together these used 11 vCPU-hours."]}}